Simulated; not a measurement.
{"formula": "CePu4O10", "space_group": "I4/mmm", "property": "orbital make-up of the electronic states", "method": {"name": "r²SCAN+U (U = 1 eV on Ce and 1 eV on Pu), with Löwdin's projections of the states", "program": "dft", "known_error": "We haven't tested it with a U on an f shell, and without a U another choice of orbitals often changes a share by 10 to 60% of itself, and typically moves a centre by 0.1 eV, or by 0.3 for an early metal's d and 0.7 for a metal's p."}, "notes": ["The DFT code projects the states on free atoms' orbitals, made orthogonal by Löwdin's method, and our own script averages over energy, so counts and shares are approximate.", "A shell's centre is the mean energy of the middle 80% of its filled states, over all its element's atoms, and its marks are the means around their 10% and 90% points. Its count includes its share of the bonds, so a formally empty shell has one too.", "What a shell has below the lowest energy that is counted, as in the 2s bands of N, O and F, is left out, so its count can be short.", "Energies are from the valence-band top, and states are counted down to −12 eV. A shell may have gaps between its marks, so its centre is a mean and needn't be a level. Weight in a distant band can pull a mark far out, and the centre too.", "The U lowers the filled states of the shell that it acts on and raises the empty ones, so these figures depend on its size.", "In reality the 5f states of Pu are much changed by spin–orbit coupling and by correlation, which are left out, so their figures are only a rough guide.", "The shares of the highest filled and the lowest empty state are means over any states that are degenerate with them. Those within 0.3 eV can differ, since a flatter band nearby can outweigh that state.", "The rest of the states lies in shells that aren't named, such as most elements' outer s, or in no orbital, as between the atoms. Most metals' empty p shells aren't projected on, so their neighbours' counts and shares take in part of that weight.", "The d shells of Ce and Pu are wide enough to take in part of the neighbours' states, so their weight in the filled states can be too high.", "These states are calculated without spin–orbit coupling, which would split Ce 4f.", "The remaining notes are on the crystal's structure and ground state.", "In our tests on UO₂, CeO₂ and CeF₃, the gap in r²SCAN+U was about 1 to 3 eV too narrow (against the measured gaps in Chen and Kaltsoyannis, J. Phys. Chem. C 126, 11426, 2022; Lukens et al., Chemical Science, 2023; and Itoh et al., Journal of Luminescence, 2009).", "With spin–orbit coupling a gap in r²SCAN+U is usually too narrow, so it needn't be nearer the real one than the gap without.", "r²SCAN+U can choose the wrong magnetic order, or give one to a crystal that really has none."], "caution": "The crystal's structure or ground state is in some doubt; see the notes after the results.", "values": {"filled_shells": {"Ce 5d": {"electrons_per_atom": 1.4, "centre_eV": -3.4, "lower_mark_eV": -4.4, "upper_mark_eV": -1.7}, "Ce 4f": {"electrons_per_atom": 0.8, "centre_eV": -1.74, "lower_mark_eV": -3.1, "upper_mark_eV": -0.5}, "Pu 6d": {"electrons_per_atom": 1.3, "centre_eV": -3.52, "lower_mark_eV": -4.5, "upper_mark_eV": -1.8}, "Pu 5f": {"electrons_per_atom": 4.7, "centre_eV": -1.26, "lower_mark_eV": -3.0, "upper_mark_eV": -0.3}, "O 2p": {"electrons_per_atom": 4.7, "centre_eV": -2.55, "lower_mark_eV": -4.1, "upper_mark_eV": -0.8}}, "shares_within_0.3_eV_of_the_valence_band_top_percent": {"Pu 5f": 56, "O 2p": 38, "Pu 6d": 1, "Ce 4f": 1, "the rest": 3}, "shares_within_0.3_eV_of_the_conduction_band_bottom_percent": {"Ce 4f": 75, "Pu 5f": 22, "O 2p": 2, "Pu 6d": 1, "the rest": 1}, "shares_of_the_highest_filled_state_percent": {"Pu 5f": 52, "O 2p": 44, "Pu 6d": 2, "Ce 4f": 1, "the rest": 2}, "shares_of_the_lowest_empty_state_percent": {"Ce 4f": 86, "Pu 5f": 12, "O 2p": 1, "Pu 6d": 1}}, "structure": {"cell": {"a": 3.829, "c": 27.069}, "sites": [["Ce", "2a", 0, 0, 0], ["Pu", "4e", 0, 0, 0.2001], ["Pu", "4e", 0, 0, 0.3997], ["O", "4d", 0, 0.5, 0.25], ["O", "8g", 0, 0.5, 0.0505], ["O", "8g", 0, 0.5, 0.1502]], "relaxed_in": "r²SCAN+U (U = 1 eV on Ce and 1 eV on Pu)", "starting_structure": "a guess, made by putting other elements into another crystal's structure, and relaxing or resizing it with learned potentials"}, "ground_state": {"method": "r²SCAN+U", "program": "dft", "energy_above_hull_meV_per_atom": 2, "magnetic_order": "antiferromagnetic"}, "notes_on_the_results": {"notes": ["The remaining notes are on the crystal's structure and ground state.", "The ground state's moments on plutonium are the spins alone, without the orbital moments that spin–orbit coupling brings. The real moments on plutonium, and their order, may be quite different, or they may vanish.", "An order of the f orbitals shifts atoms by up to 0.04 Å, which is averaged out in the structure that is given.", "The electrons with a U may settle in several states, and this is the lowest that a search found in this cell.", "The ground state's band edges weren't searched for again with spin–orbit coupling, so its gap with that may be too wide."]}, "run_times": {"this_property": ["r²SCAN+U single point with density of states (30 atoms, 75 k-points, 440-point k-mesh for the density of states, spin-polarised): 25 min on 16 vCPUs (Intel Xeon)."]}}